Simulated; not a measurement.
{"material": "amorphous SiO₂/largely crystalline HfO₂ with an oxide layer of 75% W and 25% Y", "family": "dipole layers between amorphous silica and largely crystalline hafnia", "design": {"dopant": "Y", "codopant": "W", "share": 75}, "added_cations_1e14_per_cm2": {"W": 5.44, "Y": 1.81}, "method": "Learned potentials made this structure. NEP89 quenched the two films, and PET-MAD relaxed them, and then, with every mass set to 25 u, melted the middle of the stack at 5000 K, held it at 3200 K for 4.5 ps, cooled it to 1400 K in 9 ps and then to 100 K, and relaxed it. r²SCAN at 500 eV (PAW, Γ point, dipole correction) then relaxed it for up to 12 steps, towards 0.12 eV/Å. Atoms tagged 0 stayed where the potentials put them, and those tagged 2 moved as one body. The undoped stacks' and crystalline oxides' values were calculated beforehand in the DFT code, with the same PAW files. A threshold shift is the vacuum step of a blank, which is the same stack with a layer of HfO₂, less this stack's.", "check_against_measurements": "This method missed its check: for six elements, differences between mean shifts were 0.32 V off, where 0.25 was allowed and predicting no change gives 0.44. That supports a large change's direction, and not its size. The other quantities are unchecked. No measured shift was compared for W. Measured with Y alone, in other stacks: −0.14 V for 0.1 nm of its oxide, and −0.22 V for 0.7 nm (Zheng et al., IEEE Transactions on Electron Devices, 2022).", "limits": "There is no silicon channel, gate metal or fixed charge, and the layer was put at the interface by hand. The potentials have no explicit long-range electrostatics. PET-MAD's energies favour large dipoles more than r²SCAN's do, so it probably exaggerates differences between layers. The slab's free faces can set its gap. The melt's height is fixed by an assumed volume for each oxide, which the added thickness mostly repeats.", "note": "This is one small glass. Its step scatters from glass to glass by 0.6 to 1.2 V, depending on the layer, so only the mean of many is a prediction. A state's shares are as the DFT code divides it among the atoms, and another division would give other shares.", "zero_of_the_shifts": "The blank only adds HfO₂ to HfO₂, which should shift nothing, yet its vacuum step lies 0.26 ± 0.05 V from that of the stack with no layer, for an unknown cause. So the zero of these shifts is unsure by about that much, and those from the blank were mostly more negative than the measured ones. This layer's mean shift is negative from the blank and positive from the stack with no layer, so the calculation doesn't show which way it moves a threshold.", "threshold_shift_of_all_cells_V": {"mean": -0.235, "standard_error": 0.076, "cells": 127, "mean_from_the_stack_with_no_layer": 0.027}, "r2SCAN": {"vacuum_step_hafnia_less_silica_eV": -2.022, "slab_gap_eV": 3.617, "highest_filled_state_shares": {"O": 0.96, "Si": 0.02, "Hf": 0.0, "Y": 0.01, "W": 0.02}, "lowest_empty_state_shares": {"O": 0.37, "Si": 0.0, "Hf": 0.25, "Y": 0.0, "W": 0.37}, "threshold_shift_V": 0.733, "largest_force_left_eV_per_angstrom": 0.073, "dopants": {"W": {"effective_coordination_number": 4.12, "oxygen_bond_angstrom": 1.8, "share_of_its_oxygens_on_Si": 0.15, "share_of_its_oxygens_on_Hf": 0.5}, "Y": {"effective_coordination_number": 5.49, "oxygen_bond_angstrom": 2.265, "share_of_its_oxygens_on_Si": 0.25, "share_of_its_oxygens_on_Hf": 0.42}}, "Si_O_Si_bridges": 45, "oxygens_on_one_Si": 6, "O_O_bonds": 0}, "structure_from_the_learned_potentials": {"cell_angstrom": [10.5, 10.5, 30.0], "elements": "O O O Si O Si Si Si Si O O O Si O O Si O O Si O Si O O Si O Si O Si O Si O O O O O Si O O Si O Si O O O O O O Si O O O O O O O Si O Si Si Si Si O Si O O O O O Si O O O O Hf O Hf Hf O O O O O O O O O Hf Hf O O O Hf O Hf O O O O Hf O Hf O O O Hf O Hf Hf O O O O Hf Hf Hf O Hf Hf O Hf O O O Hf Hf Hf O O O Hf O Hf O O O O O O O O Hf O O O O O O Y O O W Y O O O O W W O O O O O O W O W O O O W O O", "tags": "10100111100101111100001100001000111111010101001000010001111010110101010022122122122221112121112222212211211121221221111211112212122111212111122211111111111111111111111111111", "positions_angstrom": [[3.114, 5.84, 9.564], [8.64, 5.703, 7.345], [2.183, 9.819, 8.957], [5.654, 4.928, 6.535], [6.681, 10.021, 8.644], [6.07, 0.993, 8.954], [3.75, 5.19, 13.476], [4.658, 9.596, 10.799], [1.841, 4.928, 9.064], [6.353, 4.644, 7.981], [8.553, 8.902, 7.226], [2.48, 4.282, 12.898], [1.719, 0.686, 8.326], [9.274, 1.656, 11.08], [7.513, 6.382, 11.661], [10.254, 0.598, 10.359], [2.504, 1.916, 11.772], [1.489, 7.761, 10.298], [2.967, 1.622, 5.756], [2.766, 3.223, 5.445], [8.082, 9.222, 8.724], [2.188, 3.916, 7.814], [7.682, 7.85, 9.498], [2.623, 3.495, 11.49], [8.873, 7.211, 5.197], [7.969, 4.474, 8.191], [9.904, 9.843, 5.185], [2.728, 4.519, 6.399], [9.952, 5.613, 11.643], [0.227, 0.651, 5.726], [0.451, 7.987, 6.567], [4.494, 1.259, 5.263], [7.886, 3.72, 11.917], [9.29, 10.077, 9.49], [8.458, 4.673, 9.69], [2.607, 8.29, 9.204], [0.888, 1.44, 9.503], [5.606, 6.274, 10.095], [8.563, 2.838, 5.804], [0.768, 10.416, 11.477], [8.208, 5.837, 5.774], [7.05, 2.05, 9.722], [2.876, 1.287, 7.351], [8.494, 9.153, 16.775], [8.455, 3.114, 7.417], [5.592, 3.574, 5.669], [5.004, 4.275, 13.836], [9.53, 8.482, 6.013], [0.432, 0.506, 7.342], [6.58, 5.996, 5.726], [1.726, 0.815, 5.064], [9.48, 8.396, 11.598], [4.114, 5.325, 6.66], [0.811, 6.047, 8.353], [7.326, 1.817, 5.388], [6.662, 7.384, 10.687], [4.887, 0.511, 9.983], [2.171, 0.384, 12.168], [4.285, 5.571, 10.679], [1.43, 6.865, 7.101], [7.733, 2.166, 11.222], [1.761, 5.754, 5.95], [8.437, 5.117, 11.251], [1.503, 4.039, 10.384], [8.563, 4.352, 5.118], [3.484, 9.972, 11.878], [5.712, 1.647, 7.502], [4.059, 8.436, 9.837], [5.797, 2.002, 5.931], [0.998, 7.585, 13.212], [2.737, 7.598, 7.731], [9.898, 2.016, 5.422], [8.241, 3.038, 23.122], [9.715, 10.037, 24.507], [3.272, 6.774, 20.245], [9.716, 3.037, 24.507], [1.877, 8.287, 23.404], [6.37, 8.229, 21.325], [0.511, 4.785, 24.874], [2.99, 6.537, 23.119], [4.513, 4.315, 20.775], [5.712, 6.539, 22.925], [8.57, 1.288, 24.935], [3.318, 4.787, 24.933], [8.239, 6.54, 23.123], [8.488, 3.229, 19.898], [3.053, 2.866, 20.492], [0.811, 10.242, 20.634], [0.51, 8.288, 24.878], [1.174, 3.009, 19.318], [5.71, 10.037, 22.926], [5.67, 10.104, 20.759], [1.766, 4.55, 21.3], [8.089, 5.4, 19.432], [0.464, 3.036, 22.919], [5.759, 1.287, 24.882], [2.993, 3.037, 23.119], [8.57, 8.289, 24.936], [4.464, 3.036, 24.509], [1.868, 1.39, 21.331], [7.128, 1.288, 23.411], [3.317, 1.288, 24.932], [9.535, 0.226, 14.759], [8.563, 3.344, 14.998], [7.129, 4.788, 23.409], [6.724, 0.62, 14.818], [1.176, 6.466, 20.726], [8.45, 1.005, 19.445], [0.461, 10.036, 22.92], [5.037, 0.49, 17.296], [0.462, 6.538, 22.92], [8.571, 4.79, 24.934], [2.954, 8.285, 18.822], [7.126, 8.289, 23.412], [1.88, 4.786, 23.404], [7.052, 10.099, 19.296], [6.151, 3.01, 20.758], [10.074, 8.312, 17.754], [3.612, 2.682, 16.193], [4.461, 10.037, 24.51], [1.446, 8.382, 21.35], [9.85, 9.883, 19.181], [0.472, 6.901, 16.376], [5.21, 6.392, 20.837], [1.878, 1.288, 23.403], [9.715, 6.538, 24.507], [2.454, 5.215, 17.773], [5.759, 4.786, 24.879], [3.087, 7.59, 16.994], [4.462, 6.536, 24.509], [5.714, 3.036, 22.925], [1.88, 3.281, 17.273], [9.939, 5.353, 20.403], [9.881, 1.296, 20.831], [3.317, 8.287, 24.931], [4.584, 1.509, 20.827], [0.51, 1.288, 24.875], [7.11, 1.209, 21.238], [6.226, 6.347, 19.165], [6.096, 8.599, 15.995], [10.408, 3.292, 20.794], [2.989, 10.038, 23.12], [8.239, 10.038, 23.123], [5.758, 8.287, 24.884], [6.094, 2.62, 18.842], [3.23, 6.176, 14.695], [6.964, 4.945, 21.211], [6.56, 2.778, 13.988], [3.513, 2.706, 18.57], [4.776, 8.884, 19.376], [2.089, 6.125, 16.201], [6.652, 8.3, 18.08], [6.378, 2.843, 16.289], [4.101, 3.929, 10.863], [1.011, 1.671, 16.203], [1.558, 4.478, 15.623], [7.423, 9.538, 15.21], [0.281, 7.318, 11.677], [2.137, 10.031, 19.207], [7.773, 4.714, 17.57], [8.654, 7.182, 18.62], [4.047, 6.181, 12.171], [0.978, 7.433, 18.99], [5.973, 8.747, 11.317], [4.988, 2.201, 17.303], [10.211, 3.716, 17.226], [8.561, 3.289, 16.76], [8.543, 1.618, 17.521], [6.805, 1.482, 12.288], [1.866, 0.246, 13.789], [0.701, 0.232, 15.237], [0.868, 9.448, 16.441], [7.832, 8.636, 13.826]]}, "structure_after_r2SCAN": {"cell_angstrom": [10.5, 10.5, 30.0], "elements": "O O O Si O Si Si Si Si O O O Si O O Si O O Si O Si O O Si O Si O Si O Si O O O O O Si O O Si O Si O O O O O O Si O O O O O O O Si O Si Si Si Si O Si O O O O O Si O O O O Hf O Hf Hf O O O O O O O O O Hf Hf O O O Hf O Hf O O O O Hf O Hf O O O Hf O Hf Hf O O O O Hf Hf Hf O Hf Hf O Hf O O O Hf Hf Hf O O O Hf O Hf O O O O O O O O Hf O O O O O O Y O O W Y O O O O W W O O O O O O W O W O O O W O O", "tags": "10100111100101111100001100001000111111010101001000010001111010110101010022122122122221112121112222212211211121221221111211112212122111212111122211111111111111111111111111111", "positions_angstrom": [[3.126, 5.831, 9.544], [8.64, 5.703, 7.345], [2.164, 9.814, 8.961], [5.654, 4.928, 6.535], [6.681, 10.021, 8.644], [6.071, 0.992, 8.949], [3.754, 5.201, 13.446], [4.659, 9.596, 10.789], [1.844, 4.929, 9.057], [6.353, 4.644, 7.981], [8.553, 8.902, 7.226], [2.486, 4.291, 12.879], [1.719, 0.686, 8.326], [9.273, 1.652, 11.084], [7.516, 6.377, 11.663], [10.253, 0.601, 10.348], [2.51, 1.918, 11.774], [1.51, 7.741, 10.311], [2.967, 1.622, 5.756], [2.766, 3.223, 5.445], [8.082, 9.222, 8.724], [2.188, 3.916, 7.814], [7.692, 7.855, 9.51], [2.629, 3.494, 11.476], [8.873, 7.211, 5.197], [7.969, 4.474, 8.191], [9.904, 9.843, 5.185], [2.728, 4.519, 6.399], [9.962, 5.598, 11.641], [0.227, 0.651, 5.726], [0.451, 7.987, 6.567], [4.494, 1.259, 5.263], [7.89, 3.717, 11.906], [9.291, 10.071, 9.494], [8.46, 4.678, 9.688], [2.606, 8.289, 9.202], [0.886, 1.452, 9.496], [5.618, 6.27, 10.086], [8.563, 2.838, 5.804], [0.771, 10.419, 11.463], [8.208, 5.837, 5.774], [7.054, 2.049, 9.715], [2.876, 1.287, 7.351], [8.486, 9.11, 16.71], [8.455, 3.114, 7.417], [5.592, 3.574, 5.669], [5.012, 4.293, 13.806], [9.53, 8.482, 6.013], [0.432, 0.506, 7.342], [6.58, 5.996, 5.726], [1.726, 0.815, 5.064], [9.516, 8.37, 11.622], [4.114, 5.325, 6.66], [0.811, 6.047, 8.353], [7.326, 1.817, 5.388], [6.667, 7.382, 10.687], [4.886, 0.513, 9.979], [2.172, 0.385, 12.152], [4.292, 5.567, 10.658], [1.43, 6.865, 7.101], [7.733, 2.161, 11.213], [1.761, 5.754, 5.95], [8.442, 5.115, 11.248], [1.51, 4.04, 10.378], [8.563, 4.352, 5.118], [3.484, 9.971, 11.872], [5.712, 1.647, 7.502], [4.062, 8.442, 9.822], [5.797, 2.002, 5.931], [1.035, 7.543, 13.233], [2.737, 7.598, 7.731], [9.898, 2.016, 5.422], [8.21, 3.018, 23.08], [9.684, 10.018, 24.464], [3.263, 6.765, 20.207], [9.685, 3.018, 24.464], [1.846, 8.267, 23.361], [6.357, 8.21, 21.283], [0.479, 4.766, 24.832], [2.959, 6.517, 23.077], [4.499, 4.297, 20.748], [5.68, 6.519, 22.883], [8.538, 1.269, 24.893], [3.287, 4.768, 24.891], [8.208, 6.521, 23.081], [8.465, 3.214, 19.861], [3.046, 2.846, 20.445], [0.793, 10.229, 20.587], [0.479, 8.268, 24.835], [1.155, 2.971, 19.271], [5.679, 10.018, 22.883], [5.665, 10.082, 20.7], [1.746, 4.524, 21.252], [8.08, 5.394, 19.388], [0.433, 3.017, 22.876], [5.727, 1.267, 24.84], [2.961, 3.018, 23.076], [8.539, 8.27, 24.893], [4.433, 3.016, 24.467], [1.849, 1.374, 21.289], [7.096, 1.269, 23.368], [3.286, 1.268, 24.89], [9.51, 0.205, 14.745], [8.568, 3.336, 14.968], [7.098, 4.769, 23.367], [6.737, 0.664, 14.824], [1.17, 6.447, 20.675], [8.445, 0.974, 19.395], [0.43, 10.016, 22.878], [5.053, 0.511, 17.274], [0.431, 6.518, 22.878], [8.54, 4.77, 24.892], [2.937, 8.277, 18.783], [7.094, 8.269, 23.37], [1.848, 4.766, 23.361], [7.055, 10.066, 19.25], [6.152, 2.994, 20.715], [10.055, 8.288, 17.706], [3.57, 2.647, 16.152], [4.43, 10.017, 24.468], [1.429, 8.365, 21.303], [9.842, 9.869, 19.132], [0.441, 6.906, 16.317], [5.193, 6.355, 20.793], [1.847, 1.268, 23.36], [9.684, 6.518, 24.464], [2.41, 5.217, 17.734], [5.728, 4.767, 24.837], [3.067, 7.582, 16.96], [4.431, 6.516, 24.467], [5.682, 3.017, 22.882], [1.853, 3.292, 17.236], [9.929, 5.336, 20.353], [9.866, 1.281, 20.787], [3.286, 8.268, 24.889], [4.573, 1.489, 20.774], [0.478, 1.269, 24.832], [7.098, 1.187, 21.191], [6.21, 6.332, 19.13], [6.074, 8.632, 15.94], [10.393, 3.274, 20.744], [2.958, 10.018, 23.077], [8.207, 10.019, 23.08], [5.726, 8.268, 24.842], [6.056, 2.646, 18.806], [3.237, 6.176, 14.67], [6.95, 4.933, 21.175], [6.561, 2.799, 13.956], [3.506, 2.748, 18.524], [4.767, 8.876, 19.319], [2.062, 6.129, 16.15], [6.632, 8.275, 18.015], [6.363, 2.89, 16.266], [4.11, 3.924, 10.852], [0.964, 1.684, 16.162], [1.535, 4.481, 15.579], [7.413, 9.561, 15.163], [0.315, 7.291, 11.696], [2.124, 10.022, 19.171], [7.763, 4.722, 17.528], [8.633, 7.178, 18.587], [4.041, 6.189, 12.142], [0.961, 7.424, 18.954], [5.966, 8.739, 11.315], [4.97, 2.222, 17.254], [10.191, 3.727, 17.214], [8.55, 3.286, 16.73], [8.517, 1.607, 17.476], [6.789, 1.49, 12.274], [1.854, 0.236, 13.773], [0.68, 0.233, 15.21], [0.856, 9.458, 16.419], [7.773, 8.694, 13.742]]}, "run_times": ["melt and quench of 2 cells with the learned potential PET-MAD, 64 runs (173 atoms): 2,105 to 6,368 s each on 4 vCPUs (AMD EPYC, Intel Xeon).", "r²SCAN relaxation, 128 runs (173 atoms): 142 to 796 s each on 16 vCPUs (AMD EPYC, Intel Xeon).", "HSE06 single point, 4 runs (173 atoms): 520 to 941 s each on 16 vCPUs (AMD EPYC, Intel Xeon)."]}